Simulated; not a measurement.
{"material": "HfO2 with Tb on 18.8% of the cation sites and compensating vacancies on 4.69% of the O sites, stress-free", "wanted": "its permittivity, stiffness and piezoelectric constants", "series": ["HfO2 with 6 X on cation sites and 3 anion vacancies, in a cell of 32 formula units, stress-free: the element X changes", "Fluorite oxides with 6 Tb on cation sites and 3 anion vacancies, in a cell of 32 formula units, stress-free: the host changes", "HfO2 with 2n Tb on cation sites and n anion vacancies, in a cell of 32 formula units, stress-free: the number n changes"], "method": "Plane-wave PAW DFT in our DFT code, at 0 K, in a neutral periodic cell of 32 formula units, Hf26Tb6O61, with a smooth cutoff centred at 570 eV (510 in HSE06). Structures were searched with the learned potential PET-MAD, and relaxed on the forces of r²SCAN+rVV10. The cations are in one fixed quasi-random arrangement. Vacancies and guest anions are on the lowest sites that a search of each stress-free phase found. The search for the tetragonal phase leans against forms in which Hf and Zr lose their eighth bond, so such a form can lie lower. The cell's edges are relaxed and its angles held, but for the monoclinic one. The 4f shell of Tb is held in the core. Values in r²SCAN, PBEsol, LDA and HSE06 are each relaxed again in that functional, on its own lattice. Gaps are between the last filled and the first empty level on four k-points that include Γ, after a search for lower electronic states. Optical permittivities and Born charges are by perturbation theory, on k-points that our DFT code refines. The ions' harmonic response, the stiffness and the Berry phases are by finite differences on the k-point (¼, ¼, ¼), and in HSE06 on those four points.", "definitions": "Permittivities are relative and at fixed strain, stiffnesses are at fixed field, and piezoelectric constants are the proper ones. All are those of one domain, with no part from moving walls, hopping defects or a change of phase. Axes 1, 2 and 3 are x, y and z, which lie along or near each cell's a, b and c. In the polar phase a is the long axis, and c points along the polarisation as counted from the fluorite structure. The tetragonal phase has a cell like the fluorite's, and its fourfold axis is that of its largest shift, which is usually a. d33f is along c, with the plane across it clamped. A mean is a third of the trace. The effective polar frequency is that at which one vibration with all the Born charges' strength would give the ions' part of the permittivity. The shifts are means along axis 3, for a field or a strain along it, and linearity is tested only there. Coordinations are Hoppe's effective ones.", "known_errors": ["Mean errors of r²SCAN+rVV10 against measurements at room temperature, with marks that were set beforehand: monoclinic and polar fluorites' static permittivity, 17% on 4 values (mark 25%); bulk yttria-stabilised zirconia's static permittivity, 21% on 4 values (mark 20%) and 44% on 1 change with doping, which misses; doped tetragonal and cubic films' static permittivity, 41% on 6 values (mark 25%), which misses; yttria-stabilised zirconia's optical permittivity, 9% on 1 value (mark 10%).", "For HfO2 and its alloys alone, the sizes were off by these amounts: static permittivity −31 to +145% (8 values).", "For ZrO2 and its alloys alone, the sizes were off by these amounts: static permittivity −11 to +27% (6 values); optical permittivity +9% (1 value).", "Laboratories differ by up to about half on these permittivities. Stiffnesses, piezoelectric constants, strained films and uncompensated vacancies weren't checked against measurements.", "Against denser k-meshes, in one or two doped cells, the semilocal permittivities, stiffnesses and e33 moved by 0.2% at most, and the shears' e by under 2%, but the one k-point splits tetragonal HfO2's two equal principal values by up to 6%.", "In 16 polar cells VASP, along our DFT code's patterns of shifts, differed on average by 2.9% in the ions' part of ε33, 3.7% in e33 and 0.6% in C33.", "In 3 doped hafnias, the standard deviation between two or three quasi-random arrangements was 0 to 2% in the monoclinic phase's mean static permittivity, 1 to 5% in the polar one's, 18 to 39% in the tetragonal one's and 7 to 43% in e33.", "In 5 doped zirconias, the standard deviation between two or three quasi-random arrangements was 0 to 1% in the monoclinic phase's mean static permittivity, 1 to 10% in the polar one's, 2 to 7% in the tetragonal one's and 3 to 32% in e33."], "doubts": ["Some of these results are doubtful; see the notes after them."], "phases": {"polar orthorhombic (Pca2₁)": {"mean_static_permittivity": {"r²SCAN+rVV10": 24.1, "r²SCAN": 24.6}, "static_permittivity_11_22_33": {"r²SCAN+rVV10": [21.4, 24.1, 26.8], "r²SCAN": [22.0, 24.8, 26.9]}, "mean_optical_permittivity": {"r²SCAN+rVV10": 4.57, "r²SCAN": 4.55}, "e33_C_per_m2": {"r²SCAN+rVV10": -0.84, "r²SCAN": -0.76}, "e31_C_per_m2": {"r²SCAN+rVV10": -0.03, "r²SCAN": -0.19}, "e32_C_per_m2": {"r²SCAN+rVV10": -0.77, "r²SCAN": -0.76}, "e15_C_per_m2": {"r²SCAN+rVV10": 0.26, "r²SCAN": 0.2}, "e24_C_per_m2": {"r²SCAN+rVV10": 0.44, "r²SCAN": 0.44}, "d33_pm_per_V": {"r²SCAN+rVV10": -2.1, "r²SCAN": -1.8}, "d31_pm_per_V": {"r²SCAN+rVV10": 1.6, "r²SCAN": 0.9}, "d32_pm_per_V": {"r²SCAN+rVV10": -1.7, "r²SCAN": -1.6}, "d15_pm_per_V": {"r²SCAN+rVV10": 4.1, "r²SCAN": 3.2}, "d24_pm_per_V": {"r²SCAN+rVV10": 6.2, "r²SCAN": 6.4}, "d33f_pm_per_V": {"r²SCAN+rVV10": -2.26, "r²SCAN": -2.09}, "C11_C22_C33_GPa": {"r²SCAN+rVV10": [370, 400, 386], "r²SCAN": [359, 394, 381]}, "C23_C13_C12_GPa": {"r²SCAN+rVV10": [134, 120, 141], "r²SCAN": [130, 114, 135]}, "C44_C55_C66_GPa": {"r²SCAN+rVV10": [77, 65, 82], "r²SCAN": [74, 62, 80]}, "Hill_bulk_and_shear_moduli_GPa": {"r²SCAN+rVV10": [216, 92], "r²SCAN": [210, 89]}, "gap_eV": {"r²SCAN+rVV10": 4.58, "r²SCAN": 4.61}, "lattice_constants_A": {"r²SCAN+rVV10": [5.223, 5.122, 5.109], "r²SCAN": [5.239, 5.134, 5.124]}, "no_value": {"PBEsol": "It distorted past our own limits for counting it as that phase, or changed its variant. It ended 0.36 Å rms from the pure polar phase, with 7 atoms over 0.7 Å from its sites, and 38% of the way to the antipolar phase.", "LDA": "It distorted past our own limits for counting it as that phase, or changed its variant. It ended 0.36 Å rms from the pure polar phase, with 7 atoms over 0.7 Å from its sites, and 38% of the way to the antipolar phase.", "HSE06": "It distorted past our own limits for counting it as that phase, or changed its variant. It ended 0.36 Å rms from the pure polar phase, with 7 atoms over 0.7 Å from its sites, and 38% of the way to the antipolar phase."}, "what_explains_them_in_r²SCAN+rVV10": {"volume_per_cation_site_A3": 34.17, "density_g_per_cm3": 9.978, "by_element": {"Tb": {"coordination": 7.0, "bond_A": 2.325, "bader_charge_e": 2.21, "mean_born_charge_e": 3.97, "shift_against_O_pm_per_MV_per_cm": 1.07, "shift_against_O_pm_per_percent_of_strain": -0.83}, "Hf": {"coordination": 6.5, "bond_A": 2.123, "bader_charge_e": 2.72, "mean_born_charge_e": 5.14, "shift_against_O_pm_per_MV_per_cm": 0.95, "shift_against_O_pm_per_percent_of_strain": -0.59}, "O": {"coordination": 3.4, "bond_A": 2.147, "bader_charge_e": -1.38, "mean_born_charge_e": -2.58}}, "largest_shear_stress_that_the_held_shape_leaves_GPa": 0.6, "anions'_mean_polar_shift_A": 0.147, "vacancies'_and_guest_anions'_sites": [{"what": "anion vacancy", "bonded_sites": ["Hf", "Hf", "Hf"], "nearest_dopant_A": 3.5, "nearest_vacancy_A": 2.7}, {"what": "anion vacancy", "bonded_sites": ["Hf", "Hf", "Hf"], "nearest_dopant_A": 3.5, "nearest_vacancy_A": 2.7}, {"what": "anion vacancy", "bonded_sites": ["Hf", "Hf", "Tb"], "nearest_dopant_A": 2.0, "nearest_vacancy_A": 3.0}], "effective_polar_frequency_per_cm": 270, "ions'_part_of_the_permittivity_33": {"linear": 22.3, "between fields of ±1 MV/cm": 22.0}, "with_the_ions_clamped": {"e33_C_per_m2": 0.33, "C33_GPa": 432}, "ions'_part_of_e33_C_per_m2": {"linear": -1.18, "between strains of ±0.5%": -1.18}}}, "tetragonal (P4₂/nmc)": {"mean_static_permittivity": {"r²SCAN+rVV10": 30.4, "r²SCAN": 53.8, "PBEsol": 29.8, "LDA": 27.8, "HSE06": 37.2}, "static_permittivity's_principal_values": {"r²SCAN+rVV10": [25.3, 27.8, 38.1], "r²SCAN": [27.9, 32.9, 100.5], "PBEsol": [26.8, 29.1, 33.4], "LDA": [25.5, 26.4, 31.3], "HSE06": [26.6, 33.0, 52.0]}, "mean_optical_permittivity": {"r²SCAN+rVV10": 4.62, "r²SCAN": 4.6, "PBEsol": 5.01, "LDA": 5.03, "HSE06": 4.32}, "Hill_bulk_and_shear_moduli_GPa": {"r²SCAN+rVV10": [217, 75]}, "gap_eV": {"r²SCAN+rVV10": 4.58, "r²SCAN": 4.68, "PBEsol": 4.05, "LDA": 4.0, "HSE06": 5.85}, "lattice_constants_A": {"r²SCAN+rVV10": [5.13, 5.127, 5.127], "r²SCAN": [5.151, 5.136, 5.143], "PBEsol": [5.125, 5.122, 5.123], "LDA": [5.079, 5.076, 5.078], "HSE06": [5.149, 5.137, 5.143]}, "share_of_Hf_and_Zr_with_eight_bonds_of_those_that_vacancies_allow": {"r²SCAN+rVV10": 0.37, "r²SCAN": 0.43, "PBEsol": 0.31, "LDA": 0.37, "HSE06": 0.43}, "note": "In r²SCAN+rVV10 it's nearer to the cubic phase than to the tetragonal one.", "what_explains_them_in_r²SCAN+rVV10": {"volume_per_cation_site_A3": 33.72, "density_g_per_cm3": 10.112, "by_element": {"Tb": {"coordination": 7.4, "bond_A": 2.347, "bader_charge_e": 2.22, "mean_born_charge_e": 4.0, "shift_against_O_pm_per_MV_per_cm": 1.05}, "Hf": {"coordination": 6.7, "bond_A": 2.135, "bader_charge_e": 2.73, "mean_born_charge_e": 5.22, "shift_against_O_pm_per_MV_per_cm": 1.33}, "O": {"coordination": 3.5, "bond_A": 2.159, "bader_charge_e": -1.38, "mean_born_charge_e": -2.62}}, "largest_shear_stress_that_the_held_shape_leaves_GPa": 0.4, "anions'_mean_tetragonal_shift_along_a_b_c_A": [0.01, 0.03, 0.06], "vacancies'_and_guest_anions'_sites": [{"what": "anion vacancy", "bonded_sites": ["Hf", "Hf", "Hf", "Tb"], "nearest_dopant_A": 2.2, "nearest_vacancy_A": 3.6}, {"what": "anion vacancy", "bonded_sites": ["Hf", "Hf", "Hf", "Hf"], "nearest_dopant_A": 4.3, "nearest_vacancy_A": 5.7}, {"what": "anion vacancy", "bonded_sites": ["Hf", "Hf", "Hf", "Tb"], "nearest_dopant_A": 2.2, "nearest_vacancy_A": 3.6}], "effective_polar_frequency_per_cm": 238, "ions'_part_of_the_permittivity_33": {"linear": 23.3, "between fields of ±1 MV/cm": 30.2}}}, "monoclinic (P2₁/c)": {"mean_static_permittivity": {"r²SCAN+rVV10": 16.9, "r²SCAN": 17.3, "PBEsol": 17.7, "LDA": 16.9, "HSE06": 16.7}, "static_permittivity's_principal_values": {"r²SCAN+rVV10": [14.9, 17.4, 18.3], "r²SCAN": [15.3, 17.8, 18.8], "PBEsol": [15.7, 18.2, 19.3], "LDA": [15.0, 17.4, 18.3], "HSE06": [14.9, 17.1, 18.0]}, "mean_optical_permittivity": {"r²SCAN+rVV10": 4.43, "r²SCAN": 4.39, "PBEsol": 4.77, "LDA": 4.8, "HSE06": 4.12}, "Hill_bulk_and_shear_moduli_GPa": {"r²SCAN+rVV10": [186, 88]}, "gap_eV": {"r²SCAN+rVV10": 4.3, "r²SCAN": 4.35, "PBEsol": 3.81, "LDA": 3.78, "HSE06": 5.41}, "lattice_constants_A": {"r²SCAN+rVV10": [5.318, 5.179, 5.206], "r²SCAN": [5.341, 5.197, 5.216], "PBEsol": [5.318, 5.18, 5.205], "LDA": [5.265, 5.133, 5.163], "HSE06": [5.347, 5.208, 5.215]}, "what_explains_them_in_r²SCAN+rVV10": {"angles_deg": [90.0, 90.0, 98.5], "volume_per_cation_site_A3": 35.45, "density_g_per_cm3": 9.619, "by_element": {"Tb": {"coordination": 6.6, "bond_A": 2.297, "bader_charge_e": 2.19, "mean_born_charge_e": 3.92, "shift_against_O_pm_per_MV_per_cm": 0.57}, "Hf": {"coordination": 6.4, "bond_A": 2.117, "bader_charge_e": 2.71, "mean_born_charge_e": 5.04, "shift_against_O_pm_per_MV_per_cm": 0.52}, "O": {"coordination": 3.3, "bond_A": 2.139, "bader_charge_e": -1.37, "mean_born_charge_e": -2.54}}, "largest_shear_stress_that_the_held_shape_leaves_GPa": 0.9, "vacancies'_and_guest_anions'_sites": [{"what": "anion vacancy", "bonded_sites": ["Hf", "Tb", "Tb"], "nearest_dopant_A": 2.0, "nearest_vacancy_A": 5.5}, {"what": "anion vacancy", "bonded_sites": ["Hf", "Hf", "Hf"], "nearest_dopant_A": 3.8, "nearest_vacancy_A": 5.2}, {"what": "anion vacancy", "bonded_sites": ["Hf", "Hf", "Hf"], "nearest_dopant_A": 3.6, "nearest_vacancy_A": 5.2}], "effective_polar_frequency_per_cm": 331, "ions'_part_of_the_permittivity_33": {"linear": 12.9, "between fields of ±1 MV/cm": 12.9}}}}, "changes": {"from": "HfO2, stress-free", "the polar phase's mean static permittivity": {"r²SCAN+rVV10": 3.2, "r²SCAN": 3.0, "methods_agree_on_the_sign": "yes"}, "the polar phase's e33, in C/m²": {"r²SCAN+rVV10": 0.56, "r²SCAN": 0.51, "methods_agree_on_the_sign": "yes"}, "the polar phase's d33 with its plane clamped, in pm/V": {"r²SCAN+rVV10": 1.16, "r²SCAN": 1.01, "methods_agree_on_the_sign": "yes"}, "the tetragonal phase's mean static permittivity": {"r²SCAN+rVV10": -49.2, "r²SCAN": -68.3, "PBEsol": -55.6, "LDA": -28.4, "HSE06": -44.1, "methods_agree_on_the_sign": "yes"}, "the monoclinic phase's mean static permittivity": {"r²SCAN+rVV10": -0.4, "r²SCAN": -0.3, "PBEsol": -0.5, "LDA": -0.6, "HSE06": -0.3, "methods_agree_on_the_sign": "yes"}}, "r²SCAN+rVV10_structure_of_the_polar_phase": {"cell_A": [[10.446, 0.0, 0.0], [0.0, 10.244, 0.0], [0.0, 0.0, 10.218]], "fractional_positions": {"Tb": "0.9995 0.9858 0.9895; 0.7560 0.5001 0.7547; 0.4974 0.7562 0.7614; 0.5094 0.4984 0.5013; 0.5050 0.2540 0.2449; 0.2590 0.4924 0.7419", "Hf": "0.9867 0.9929 0.5046; 0.9915 0.7458 0.7355; 0.0250 0.7554 0.2586; 0.9786 0.4813 0.0115; 0.9888 0.4851 0.5057; 0.0099 0.2567 0.7530; 0.0163 0.2502 0.2537; 0.7585 0.9966 0.7492; 0.7747 0.9849 0.2508; 0.7537 0.7576 0.0016; 0.7361 0.7612 0.5087; 0.7674 0.4822 0.2589; 0.7334 0.2515 0.0022; 0.7359 0.2504 0.4966; 0.4735 0.0056 0.9803; 0.4932 0.9920 0.5002; 0.5131 0.7672 0.2524; 0.4862 0.4834 0.9961; 0.5162 0.2615 0.7454; 0.2590 0.0145 0.7231; 0.2694 0.9934 0.2544; 0.2502 0.7605 0.0074; 0.2407 0.7594 0.5166; 0.2472 0.4945 0.2423; 0.2288 0.2604 0.0035; 0.2398 0.2686 0.4944", "O": "0.8516 0.8508 0.8609; 0.8799 0.8642 0.6211; 0.8733 0.8462 0.3752; 0.9013 0.8410 0.1258; 0.9293 0.6012 0.8557; 0.8649 0.6198 0.5892; 0.9302 0.5903 0.3316; 0.8243 0.5924 0.0924; 0.8720 0.3477 0.8880; 0.8861 0.3577 0.6274; 0.8741 0.3532 0.3832; 0.8763 0.3503 0.1365; 0.9283 0.0868 0.8060; 0.8223 0.0903 0.5688; 0.9404 0.0819 0.3256; 0.8130 0.0833 0.0763; 0.6151 0.9016 0.8870; 0.6330 0.8922 0.6261; 0.6252 0.8878 0.3818; 0.6511 0.8516 0.1393; 0.6196 0.6342 0.9221; 0.6245 0.6404 0.6284; 0.6462 0.6374 0.3486; 0.6097 0.3834 0.8765; 0.6378 0.3754 0.6234; 0.6325 0.3807 0.3703; 0.6326 0.4051 0.1192; 0.6824 0.1605 0.8213; 0.5723 0.1512 0.5736; 0.6900 0.1422 0.3257; 0.5678 0.1563 0.0580; 0.3348 0.8872 0.8733; 0.3782 0.8781 0.6198; 0.3725 0.8332 0.3730; 0.3997 0.8650 0.1140; 0.3567 0.6197 0.9052; 0.3622 0.6294 0.6028; 0.4119 0.6099 0.1783; 0.3751 0.3548 0.8753; 0.3808 0.3533 0.6215; 0.3585 0.3877 0.3711; 0.3621 0.3740 0.1145; 0.4258 0.0980 0.8092; 0.3248 0.1020 0.5590; 0.4362 0.0670 0.3241; 0.3194 0.1022 0.0844; 0.1058 0.8035 0.8847; 0.1258 0.8853 0.6364; 0.1242 0.8906 0.3845; 0.1510 0.8807 0.1361; 0.1091 0.6315 0.6185; 0.1854 0.6468 0.3569; 0.1176 0.6276 0.1013; 0.1110 0.3915 0.8802; 0.1268 0.3772 0.6187; 0.1140 0.3901 0.3727; 0.1238 0.3868 0.1297; 0.1708 0.1467 0.8403; 0.0843 0.1427 0.5866; 0.1892 0.1594 0.3251; 0.0711 0.1622 0.0839"}}, "notes_on_the_results": {"doubts": ["In every method the polar cell lies 37% of the way from the pure phase to the antipolar phase, so its piezoelectric constants can be far from an undistorted one's.", "In every method the tetragonal cell has distorted with the cell's own period, and only 31 to 43% of the Hf and Zr that could have eight bonds keep them. That can halve its permittivity.", "The tetragonal phase's ions don't respond linearly to fields of ±1 MV/cm in r²SCAN+rVV10, so its linear values may hold only for much smaller ones.", "The methods disagree widely on the tetragonal phase's mean static permittivity: from 27.8 to 53.8."]}, "run_times": ["one phase's search with PET-MAD, and its r²SCAN+rVV10 relaxations in our DFT code, 6 runs (93 atoms): 1,549 to 12,211 s each on 8 vCPUs (AMD EPYC, Intel Xeon).", "r²SCAN+rVV10 relaxations and responses to fields and strains, for 3 phases, in our DFT code (93 atoms): 6,378 s on 16 vCPUs (AMD EPYC).", "the phases relaxed again in r²SCAN, in our DFT code, with steps from PET-MAD (93 atoms): 299 s on 8 vCPUs (Intel Xeon).", "r²SCAN relaxations and responses to fields and strains, for 3 phases, in our DFT code (93 atoms): 6,778 s on 16 vCPUs (Intel Xeon).", "the phases relaxed again in PBEsol, in our DFT code, with steps from PET-MAD (93 atoms): 150 s on 8 vCPUs (Intel Xeon).", "PBEsol relaxations and responses to fields and strains, for 2 phases, in our DFT code (93 atoms): 571 s on 16 vCPUs (AMD EPYC).", "the phases relaxed again in LDA, in our DFT code, with steps from PET-MAD (93 atoms): 243 s on 8 vCPUs (Intel Xeon).", "LDA relaxations and responses to fields and strains, for 2 phases, in our DFT code (93 atoms): 1,341 s on 16 vCPUs (AMD EPYC).", "HSE06 relaxations and responses to fields and strains, for 3 phases, in our DFT code (93 atoms): 513 s on one H100."]}